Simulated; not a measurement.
{"formula": "Na2LiGaF6", "space_group": "P2_1/c", "property": "spin–orbit splittings at the band edges", "method": {"name": "r²SCAN with spin–orbit coupling", "program": "dft", "known_error": "In our tests on 11 semiconductors with no atom heavier than tellurium, r²SCAN's split-off energies were typically 5% under the measured ones (in Carrier and Wei, arXiv:cond-mat/0403409), while its gaps are usually too narrow, and its spin splittings have had only one test against measurement (Sakano et al., arXiv:1205.3005)."}, "notes": ["The bands, and so the gap, were made self-consistent with spin–orbit coupling, with no atom moved.", "The crystal has an inversion, which with time reversal keeps every level twofold, so no band's spins are split.", "Coordinates of k are in the reciprocal axes of the conventional cell.", "The remaining notes are on the crystal's structure and ground state.", "The gap of a halide in r²SCAN is typically 25 to 35% too narrow, by our tests."], "caution": "The crystal's structure or ground state is in some doubt; see the notes after the results.", "structure": {"cell": {"a": 5.281, "b": 5.446, "c": 9.18, "beta": 124.8}, "sites": [["Na", "4e", 0.2345, 0.0549, 0.7491], ["Li", "2a", 0, 0, 0], ["Ga", "2d", 0.5, 0, 0.5], ["F", "4e", 0.1647, 0.1952, 0.454], ["F", "4e", 0.2594, 0.7137, 0.45], ["F", "4e", 0.3508, 0.0285, 0.2582]], "relaxed_in": "r²SCAN", "starting_structure": "a calculated one from the Alexandria database"}, "values": {"r²SCAN_gap_without_the_coupling_eV": 7.52, "r²SCAN_gap_with_the_coupling_eV": 7.51, "valence_top_at": "zone-boundary point k = (0.5, 0, 0)", "conduction_bottom_at": "Γ", "valence_spin_splitting_meV": 0, "valence_spin_splitting_coefficient_α_eV_Å": 0, "conduction_spin_splitting_meV": 0, "conduction_spin_splitting_coefficient_α_eV_Å": 0}, "ground_state": {"method": "r²SCAN", "program": "dft", "energy_above_hull_meV_per_atom": 0, "magnetic_order": "none"}, "notes_on_the_results": {"notes": ["Without the coupling, neither edge is a threefold level that lies clear of the other bands, so no split-off energy is given.", "The remaining notes are on the crystal's structure and ground state.", "Learned potentials relaxed some other structures of this formula and put them higher, and DFT didn't calculate them, so one may still be lower."]}, "run_times": {"this_property": ["r²SCAN+SOC single point with band energies (20 atoms, 48 k-points, with a search for the band edges over many further k-points): 17 s on 16 vCPUs (Intel Xeon)."]}}